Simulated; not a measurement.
{"formula": "Hf6Os7Al16", "space_group": "Fm-3m", "property": "orbital make-up of the electronic states", "method": {"name": "r²SCAN, with Löwdin's projections of the states", "program": "our DFT code", "known_error": "In our tests on 61 crystals, our DFT code and VASP agreed within 0.05 eV on a centre and 1 point on a share nine times in ten, but another choice of orbitals often changes a share by 10 to 60% of itself, and typically moves a centre by 0.1 eV, or by 0.3 for an early metal's d and 0.7 for a metal's p."}, "notes": ["Our DFT code projects the states on free atoms' orbitals, made orthogonal by Löwdin's method, and our own script averages over energy, so counts and shares are approximate.", "A shell's centre is the mean energy of the middle 80% of its filled states, over all its element's atoms, and its marks are the means around their 10% and 90% points. Its count includes its share of the bonds, so a formally empty shell has one too.", "Energies are from the Fermi level, and states are counted down to −12 eV, or −17 for Hf 5d and Al 3p. A shell may have gaps between its marks, so its centre is a mean and needn't be a level. Weight in a distant band can pull a mark far out, and the centre too.", "Densities of states are of both spins, and are converged to about 5%, except beside narrow peaks and in dips. Those at the Fermi level are averaged over about 0.1 eV, so beside a steep edge they take in its tail.", "The rest of the states lies in shells that aren't named, such as most elements' outer s, or in no orbital, as between the atoms. Most metals' empty p shells aren't projected on, so their neighbours' counts and shares take in part of that weight.", "These states are calculated without spin–orbit coupling, which would split Hf 5d and Os 5d."], "structure": {"cell": {"a": 12.261}, "sites": [["Hf", "24e", 0.2925, 0, 0], ["Os", "4a", 0, 0, 0], ["Os", "24d", 0, 0.25, 0.25], ["Al", "32f", 0.1197, 0.1197, 0.1197], ["Al", "32f", 0.3358, 0.3358, 0.3358]], "relaxed_in": "r²SCAN", "starting_structure": "a calculated one from the Materials Project"}, "values": {"filled_shells": {"Hf 5d": {"electrons_per_atom": 3.0, "centre_eV": -2.35, "lower_mark_eV": -5.8, "upper_mark_eV": -0.3}, "Os 5d": {"electrons_per_atom": 7.3, "centre_eV": -2.81, "lower_mark_eV": -5.2, "upper_mark_eV": -1.0}, "Al 3p": {"electrons_per_atom": 2.2, "centre_eV": -3.98, "lower_mark_eV": -8.0, "upper_mark_eV": -0.9}}, "states_at_the_fermi_level_per_eV_per_atom": 0.53, "mean_states_per_eV_per_atom_in_ranges_from_the_fermi_level": {"−1.5 to 0 eV": 0.56, "−0.3 to 0 eV": 0.52, "0 to 0.3 eV": 0.47, "0 to 1.5 eV": 0.4}, "shares_at_the_fermi_level_percent": {"Hf 5d": 43, "Os 5d": 28, "Al 3p": 22, "the rest": 8}, "states_at_the_fermi_level_per_eV_per_atom_of_its_element": {"Hf 5d": 1.1, "Os 5d": 0.61, "Al 3p": 0.21}}, "ground_state": {"method": "r²SCAN", "program": "our DFT code", "energy_above_hull_meV_per_atom": 45, "magnetic_order": "none"}, "notes_on_the_results": {"notes": ["Within 1.5 eV of the Fermi level the density of states, per eV and atom and averaged over about 0.1 eV, is highest (0.91) at +0.45 eV. It stays above half of that from +0.28 to +0.72 eV. Within 1.5 eV of the Fermi level it is lowest (0.11) at +1.35 eV."]}, "run_times": {"this_property": ["Our DFT code, r²SCAN single point with density of states (29 atoms, 5×5×5 k-mesh, 10×10×10 k-mesh for the density of states): 37 s on 16 vCPUs (AMD EPYC)."]}}